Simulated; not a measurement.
{"formula": "TlNpH2Cl8", "space_group": "P-1", "property": "refractive index and optical absorption", "method": {"name": "r²SCAN+rVV10 by independent particles, moved to HSE06's gap, without excitons, local fields, phonons or spin–orbit coupling", "program": "dft", "known_error": "We have no test on magnets, and in our tests on 54 other crystals with direct gaps over 1.2 eV, it missed the refractive index measured below the gap by 3% on average."}, "notes": ["Spin–orbit coupling, which is left out, splits a partly filled f shell, and may change the gap and this spectrum markedly.", "The onsets share the error of HSE06's gap. We have no test on such magnets, and in our tests on four magnetic dioxides of actinides HSE06 missed the measured gap by 0.3 eV on average.", "The remaining notes are on the crystal's structure and ground state.", "A partly filled 5f shell has several states in r²SCAN, and a calculation can end in one that is up to 0.1 eV per atom above the lowest, with another gap and another ranking of the magnetic orders.", "The ground state's moments on neptunium are the spins alone, without the orbital moments that spin–orbit coupling brings. The real moments on neptunium, and their order, may be quite different, or they may vanish.", "r²SCAN puts the filled 5f levels of neptunium too high and the empty ones too low, so the real gap may be much wider than r²SCAN's, as it was by 1.5 to 2 eV in our tests of three dioxides.", "r²SCAN+rVV10 can choose the wrong magnetic order, or give one to a crystal that really has none."], "caution": "Some of these results are doubtful; see the notes after them.", "values": {"refractive_index_at_long_wavelengths": 1.89, "electronic_permittivity": 3.56, "refractive_index_at_589_nm": 1.95, "refractive_index_at_589_nm_by_polarisation": {"at 44° from b": 1.9, "at 39° from a": 1.94, "at 29° from c": 2.02}, "birefringence_at_long_wavelengths": 0.099, "birefringence_at_589_nm": 0.116, "abbe_number": null, "onset_of_direct_absorption_at_1_per_μm_eV": 2.79, "onset_above_band_gap_eV": 0.18, "onset_of_direct_absorption_at_10_per_μm_eV": 3.58, "direct_absorption_at_589_nm_per_μm": 0, "efficiency_of_an_ideal_solar_cell_0.5_μm_thick_by_direct_absorption_percent": 3.4}, "structure": {"cell": {"a": 6.233, "b": 6.37, "c": 7.908, "alpha": 74.31, "beta": 81.86, "gamma": 82.22}, "sites": [["Tl", "1a", 0, 0, 0], ["Np", "1g", 0, 0.5, 0.5], ["H", "2i", 0.4012, 0.1595, 0.2747], ["Cl", "2i", 0.2204, 0.125, 0.5607], ["Cl", "2i", 0.323, 0.6742, 0.3232], ["Cl", "2i", 0.1112, 0.5492, 0.7787], ["Cl", "2i", 0.4475, 0.2138, 0.1043]], "relaxed_in": "r²SCAN+rVV10", "starting_structure": "a calculated one from the Alexandria database"}, "ground_state": {"method": "r²SCAN+rVV10", "program": "dft", "energy_above_hull_meV_per_atom": 30, "magnetic_order": "antiferromagnetic"}, "notes_on_the_results": {"notes": ["Every transition is moved up by 1.54 eV, which makes the least direct gap 2.67 eV, as in HSE06. The band gap in HSE06 is 2.61 eV, and without phonons nothing is absorbed between the two.", "The transition across r²SCAN+rVV10's least direct gap is forbidden or nearly so: its Kane energy 2|p|²/m is under 0.01 eV. No transition at that point up to 3.0 eV higher has a mean Kane energy of 1 eV.", "Some polarisation reaches 1 per μm at 2.71 eV, but from 3.16 to 3.39 eV none does, and only at 3.55 eV do they all. The first polarisation lies at 8° from c and the last at 44° from b, 89° apart. In between, the strongest absorption falls back to 0.00 per μm, at 3.23 eV.", "Up to 10 eV, the mean ε₂, smoothed by 0.1 eV, has peaks of 1.8 at 3.8 eV, 1.6 at 4.4 eV, 2.8 at 6.0 eV and 4.7 at 8.5 eV.", "The mean index rises by 0.0616 from 656 to 486 nm, for an Abbe number of 15.5, which doesn't count, since the crystal absorbs at or near those wavelengths.", "Sunlight (AM1.5G) offers 4.9 mA/cm² above the band gap of 2.61 eV, of which a film 500 nm thick on a mirror, with no reflection at its front, absorbs 1.6 by direct transitions. With only the radiative loss of a perfect absorber with that gap, a film's efficiency would be 3.4%. That is as uncertain as the absorption near the edge.", "The shift exceeds the gap that it corrects, so the strength of the absorption near the edge is uncertain. Where that absorption is strong, the index is uncertain too, even at long wavelengths. In a magnet one shift for all transitions is crude, and those within an ion's own shell, which colour many such crystals, are missing. With Tl and Np, spin–orbit coupling could lower the edge by anything from almost nothing to about 1.2 eV, and no value from this spectrum is corrected for that. If p, d or f levels of Tl and Np form a band edge, spin–orbit coupling mixes them, which can brighten a weak or forbidden transition, though not one that parity forbids, and can shrink the spread between polarisations. r²SCAN+rVV10 misplaces the f levels of Np, so the transitions from or to them are unreliable.", "A weaker band lies below the main absorption, and the onset at 1 per μm may be either's.", "The remaining notes are on the crystal's structure and ground state.", "The crystal's relaxation moved far from the starting structure.", "The crystal's strongest bonds, judged by their lengths, formed chains before its relaxation, and now form a three-dimensional network.", "Relaxing the crystal in its magnetic order failed or led to another order, so its structure is not its own minimum."]}, "run_times": {"this_property": ["HSE06 single point with band energies, 2 runs (24 atoms, 18 k-points, bands at 7 k-points, spin-polarised): 25 to 26 min each on 32 vCPUs (Intel Xeon).", "PBEsol+U single point, 2 runs (24 atoms, 8 k-points, spin-polarised): 46 s to 4.1 min each on 4 vCPUs (Intel Xeon).", "PBEsol+U search for the lowest filling of the orbitals (24 atoms, 8 k-points, spin-polarised, light settings): 4.0 min on 4 vCPUs (Intel Xeon).", "r²SCAN+rVV10 single point with independent-particle optics, 2 runs (24 atoms, 72 k-points, spin-polarised): 4.5 min (1 k-point for the optics, 60 empty bands) and 20 min (133 empty bands, k·p interpolation between the k-points) on 16 vCPUs.", "Together these used 35 vCPU-hours."]}}